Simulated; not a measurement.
{"formula": "Sr2GdO4", "space_group": "Pbam", "property": "electronic permittivity and Born charges", "method": {"name": "HSE06 perturbation theory, with the ions held, on the structure from r²SCAN, in its magnetic order", "program": "dft", "known_error": "In our tests of HSE06 on 15 magnetic insulators, beside four in which it gave no value or didn't finish, the electronic permittivity was typically 6% from the measured one, and no crystal's mean error was much over 10%, except in two compounds of Eu, whose values were 20 and 51% too high."}, "notes": ["HSE06, or a U, can also open a gap in a crystal that is really a metal, and an insulator's response then doesn't apply to it.", "The structure's stability wasn't tested in HSE06.", "The remaining notes are on the crystal's structure and ground state.", "Without a U, r²SCAN can turn an insulating oxide or halide with moments into a metal.", "r²SCAN can give a metal moments that are too large, or that the real one lacks, and can choose the wrong order."], "caution": "Some of these results are doubtful; see the notes after them.", "values": {"electronic_permittivity": null, "refractive_index": null, "principal_refractive_indices": null, "birefringence": null, "reflectance_below_the_gap": null, "electronic_polarisability_Å3_per_formula_unit": null, "electronic_permittivity_tensor": null, "born_charges_e": null}, "structure": {"cell": {"a": 6.186, "b": 10.09, "c": 3.607}, "sites": [["Sr", "4g", 0.0685, 0.3221, 0], ["Gd", "2b", 0, 0, 0.5], ["O", "4g", 0.2278, 0.0477, 0], ["O", "4h", 0.1432, 0.8018, 0.5]], "relaxed_in": "r²SCAN", "starting_structure": "a guess, made by putting other elements into another crystal's structure, and relaxing or resizing it with learned potentials"}, "ground_state": {"method": "r²SCAN", "program": "dft", "energy_above_hull_meV_per_atom": 80, "magnetic_order": "ferromagnetic"}, "notes_on_the_results": {"notes": ["The numbers that follow are only as calculated, and are too unsure to count as results. The response to a field didn't converge with the k-points of our usual mesh, nor with those of a finer one.", "Electronic permittivity ε∞, with the ions held: 5.96 along a, 15.26 along b and 5.46 along c, with a mean of 8.89. Well below the gap and above the vibrations, the mean gives a refractive index of 2.982, and the birefringence is 1.569.", "Born charges in e, as means over directions: Sr +2.64 (principal values +0.77, +2.12 and +5.02), Gd +1.51 (principal values −4.17, +4.01 and +4.69), O1 −2.61 (principal values −3.96, −2.87 and −1.01), O2 −0.78 (principal values −1.71, −1.25 and +0.62).", "The crystal has no gap in r²SCAN, and a separate run found one of 0.49 eV in HSE06.", "Where the gap without exact exchange is narrow or closed, as it is here, HSE06's electronic permittivity can be far off."]}, "run_times": {"this_property": ["HSE06 single point (14 atoms, 36 k-points, spin-polarised): 41 s on 16 vCPUs (AMD EPYC).", "HSE06 DFPT permittivity and Born charges with their ground state, 2 runs (14 atoms, spin-polarised): 52 min (36 k-points) and 2.6 h (144 k-points) on 32 vCPUs (AMD EPYC).", "PBEsol single point (14 atoms, 48 k-points, spin-polarised): 13 s on 4 vCPUs (AMD EPYC).", "PBEsol single point (14 atoms, 384 k-points, spin-polarised): 17 s on 16 vCPUs (AMD EPYC).", "PBEsol single point with band energies, 2 runs (14 atoms, 384 k-points, spin-polarised): 14 s (bands at 37 k-points) and 25 s (bands at 205 k-points) on 16 vCPUs (AMD EPYC).", "Together these used 112 vCPU-hours."]}}